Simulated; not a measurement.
{"formula": "YCo4Sn2Ge4", "space_group": "I-42m", "property": "orbital make-up of the electronic states", "method": {"name": "r²SCAN, with Löwdin's projections of the states", "program": "our DFT code", "known_error": "In our tests on 61 crystals, our DFT code and VASP agreed within 0.05 eV on a centre and 1 point on a share nine times in ten, but another choice of orbitals often changes a share by 10 to 60% of itself, and typically moves a centre by 0.1 eV, or by 0.3 for an early metal's d and 0.7 for a metal's p."}, "notes": ["Our DFT code projects the states on free atoms' orbitals, made orthogonal by Löwdin's method, and our own script averages over energy, so counts and shares are approximate.", "A shell's centre is the mean energy of the middle 80% of its filled states, over all its element's atoms, and its marks are the means around their 10% and 90% points. Its count includes its share of the bonds, so a formally empty shell has one too.", "Energies are from the Fermi level, and states are counted down to −12 eV, or −17 for Y 4d, Sn 5s, Sn 5p, Ge 4s and Ge 4p. A shell may have gaps between its marks, so its centre is a mean and needn't be a level. Weight in a distant band can pull a mark far out, and the centre too.", "Densities of states are of both spins, and are converged to about 5%, except beside narrow peaks and in dips. Those at the Fermi level are averaged over about 0.1 eV, so beside a steep edge they take in its tail.", "The rest of the states lies in shells that aren't named, such as most elements' outer s, or in no orbital, as between the atoms. Most metals' empty p shells aren't projected on, so their neighbours' counts and shares take in part of that weight.", "The d shell of Y is wide enough to take in part of the neighbours' states, so its weight in the filled states and at the Fermi level can be too high.", "These states are calculated without spin–orbit coupling, which would split Sn 5p.", "The remaining notes are on the crystal's structure and ground state.", "r²SCAN puts the magnetic metals Cr, Fe and Co too low in energy beside many of their compounds, so one that has been made can seem unstable, most of all where that element is among its competing phases. r²SCAN puts grey tin, the reference for Sn, about 0.1 eV per atom too far below white tin, the metal (against the real difference in Mehl et al., arXiv:2010.07168). So a metal's formation energy can be about 0.1 eV too high for each Sn atom, as our fit to measured intermetallics also finds, with a wide scatter. That changes its energy above the hull only where elemental Sn is a competing phase."], "structure": {"cell": {"a": 6.539, "c": 8.357}, "sites": [["Y", "2a", 0, 0, 0], ["Co", "8i", 0.1654, 0.1654, 0.4059], ["Sn", "4c", 0, 0.5, 0], ["Ge", "8i", 0.1771, 0.1771, 0.6962]], "relaxed_in": "r²SCAN", "starting_structure": "a calculated one from the Open Quantum Materials Database"}, "values": {"filled_shells": {"Y 4d": {"electrons_per_atom": 2.2, "centre_eV": -3.39, "lower_mark_eV": -9.0, "upper_mark_eV": -0.9}, "Co 3d": {"electrons_per_atom": 8.1, "centre_eV": -2.1, "lower_mark_eV": -4.0, "upper_mark_eV": -1.0}, "Sn 5s": {"electrons_per_atom": 1.4, "centre_eV": -8.17, "lower_mark_eV": -11.4, "upper_mark_eV": -3.3}, "Sn 5p": {"electrons_per_atom": 2.6, "centre_eV": -4.24, "lower_mark_eV": -9.6, "upper_mark_eV": -1.2}, "Ge 4s": {"electrons_per_atom": 1.5, "centre_eV": -9.23, "lower_mark_eV": -11.5, "upper_mark_eV": -4.7}, "Ge 4p": {"electrons_per_atom": 2.8, "centre_eV": -3.92, "lower_mark_eV": -7.7, "upper_mark_eV": -1.6}}, "states_at_the_fermi_level_per_eV_per_atom": 0.36, "mean_states_per_eV_per_atom_in_ranges_from_the_fermi_level": {"−1.5 to 0 eV": 0.64, "−0.3 to 0 eV": 0.35, "0 to 0.3 eV": 0.52, "0 to 1.5 eV": 0.53}, "shares_at_the_fermi_level_percent": {"Co 3d": 60, "Ge 4p": 16, "Sn 5p": 11, "Y 4d": 7, "Ge 4s": 3, "Sn 5s": 1, "the rest": 2}, "states_at_the_fermi_level_per_eV_per_atom_of_its_element": {"Y 4d": 0.27, "Co 3d": 0.59, "Sn 5s": 0.013, "Sn 5p": 0.21, "Ge 4s": 0.032, "Ge 4p": 0.15}}, "ground_state": {"method": "r²SCAN", "program": "our DFT code", "energy_above_hull_meV_per_atom": 65, "magnetic_order": "none"}, "notes_on_the_results": {"notes": ["Within 1.5 eV of the Fermi level the density of states, per eV and atom and averaged over about 0.1 eV, is highest (2.00) at the lower end of that range. Unaveraged, it is under 0.002, as in a gap or a very light band, from about −0.98 to −0.73 eV."]}, "run_times": {"this_property": ["Our DFT code, r²SCAN single point with density of states (11 atoms, 8×8×8 k-mesh, 14×14×14 k-mesh for the density of states): 54 s on 16 vCPUs (AMD EPYC)."]}}